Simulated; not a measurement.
{"formula": "BaNiCo2F8", "space_group": "P-1", "property": "effective masses", "method": {"name": "r²SCAN+U without spin–orbit coupling or phonons, as the bare bands' conductivity masses, averaged over each edge's carriers at 300 K", "program": "The DFT code and BoltzTraP2 26.3.1"}, "notes": ["A carrier's mass is the harmonic mean over directions.", "The distance to the next band is the least at one k-point, among the states within 0.1 eV of the edge.", "The moments are held in their order, which a real crystal may have lost at 300 K. Another order, even of nearly the same energy, can halve or double a heavy mass.", "Values are capped at 50 mₑ. A heavier mass is only rough, and the interpolation's noise can make it far too light.", "These masses can depend strongly on the U, and with the same U two codes differed by a quarter in one of our tests. Real carriers in such a crystal may hop as small polarons, which are left out.", "The remaining notes are on the crystal's structure and ground state.", "In our tests on five chlorides and bromides, the gap in r²SCAN with a U was up to 1.5 eV too narrow. We have tested no fluoride, whose gap may be several eV too narrow.", "r²SCAN+U can choose the wrong magnetic order, or give one to a crystal that really has none."], "caution": "Some of these results are doubtful; see the notes after them.", "structure": {"cell": {"a": 4.466, "b": 4.938, "c": 7.733, "alpha": 94.24, "beta": 93.21, "gamma": 92.62}, "sites": [["Ba", "1a", 0, 0, 0], ["Ni", "1b", 0, 0, 0.5], ["Co", "2i", 0.4807, 0.5303, 0.6927], ["F", "2i", 0.1384, 0.2361, 0.3182], ["F", "2i", 0.1827, 0.2318, 0.7131], ["F", "2i", 0.3369, 0.7326, 0.4866], ["F", "2i", 0.454, 0.7275, 0.9175]], "relaxed_in": "r²SCAN+U (U = 2.4 eV on Ni and 2.3 eV on Co)", "starting_structure": "a calculated one from the Alexandria database"}, "values": {"electron_mass_mₑ": 3.4, "electron_masses_by_direction_mₑ": {"at 8° from b": 2.2, "at 9° from the normal to the bc plane": 3.6, "at 7° from c": 7.1}, "electron_density_of_states_mass_mₑ": 2.1, "effective_density_of_conduction_states_at_300_K_per_cm3": 7.8e+19, "distance_to_the_next_conduction_band_of_its_spin_eV": 0.13, "hole_mass_mₑ": "over 50", "hole_masses_by_direction_mₑ": {"at 6° from [110]": 23, "at 12° from [1−10]": "over 50", "normal to the ab plane": "over 50"}, "hole_density_of_states_mass_mₑ": 18, "effective_density_of_valence_states_at_300_K_per_cm3": 2e+21, "distance_to_the_next_valence_band_of_its_spin_eV": 0.0}, "ground_state": {"method": "r²SCAN+U", "program": "dft", "energy_above_hull_meV_per_atom": 107, "magnetic_order": "antiferromagnetic"}, "notes_on_the_results": {"notes": ["Holes: 22.7 mₑ at 6° from [110], 110 at 12° from [1−10] and 36000 normal to the ab plane, with a harmonic mean of 56. Their density-of-states mass, with all bands and valleys, is 18.3 mₑ. At the edge's own wavevector, the next band of its spin lies 0.11 eV lower. Among the states within 0.1 eV of the edge, that vertical distance falls to zero.", "The magnetic cell is twice as large as the crystal's primitive cell. That folds the bands, so the next band can be the same one, brought from another wavevector."], "on_the_method": {"known_error": "We have no test on magnets or on bands as narrow as its electrons' and holes', whose masses depend strongly on the functional and the U, and whose real carriers often hop as small polarons."}}, "run_times": {"this_property": ["r²SCAN+U single point with band energies, 6 runs (24 atoms, 112 k-points, spin-polarised): from 29 s (bands at 1 k-point) to 2.2 min (bands at 320 k-points) on 16 vCPUs (AMD EPYC), summing to 7.6 min.", "BoltzTraP2, band interpolation and Boltzmann transport (24 atoms, 14 bands, 312 irreducible k-points): 8 s on 4 vCPUs (AMD EPYC).", "Together these used 2.0 vCPU-hours."]}}